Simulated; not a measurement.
{"formula": "SbAs3Se6", "space_group": "P2_1/m", "property": "point defect", "of": {"defect": "Ni on As's site", "site": ["As", "2e", 0.5882, 0.25, 0.6299]}, "method": {"name": "r²SCAN+rVV10 supercell at one k-point, searched from several starting structures in PBEsol, corrected for its size, and set against HSE06's band edges", "program": "VASP 6.6.1, with our DFT code for the band edges and the permittivity, and pydefect 0.10.1 for the correction", "known_error": "Twenty-nine levels of Ti to Cu, nearly all in tetrahedral semiconductors, were 0.2 eV from measured ones on average, but both in gaps of over 3.5 eV were 0.8 too high; formation energies were 0.5 eV off for Schottky and Frenkel pairs, nearly all in halides, and a like calculation of neutral oxygen vacancies was 0.8 eV off."}, "notes": ["Charges from +1 to −3 were calculated, in a supercell of 60 atoms whose images lie 11.4 Å apart. There, at one mean-value k-point, away from Γ, VASP relaxed 28 defect structures with PBEsol, and then, with r²SCAN+rVV10, the best at each charge that the defect held. A relaxation stops, often at its first step in the second functional, once it is predicted to gain under 4 meV more in the first or 8 meV in the second, and that gain is counted. One that runs out of steps may have up to 50 meV left. The size correction (after Kumagai and Oba) uses a static permittivity of 16 to 118 by axis. Of three sites it is on the one that is lowest at a charge of −1, by 0.21 and 0.65 eV in PBEsol. Its other charges were started only there, and on another site its levels may differ.", "The remaining notes are on the crystal's structure and ground state.", "Without spin–orbit coupling, a narrow gap in r²SCAN+rVV10 of a compound of Sb, Te, Hg or Tl can be too wide as well as too narrow."], "caution": "Some of these results are doubtful; see the notes after them.", "values": {"host_band_gap_eV": 0.94, "stable_charges": [1, 0, -1, -3], "transition_levels": [{"charges": "+1/0", "above_valence_band_eV": 0.0, "below_conduction_band_eV": 0.94}, {"charges": "0/-1", "above_valence_band_eV": 0.17, "below_conduction_band_eV": 0.77}, {"charges": "-1/-3", "above_valence_band_eV": 0.93, "below_conduction_band_eV": 0.01}], "formation_energy_with_fermi_level_at_valence_band_top_eV": {"+1": 0.68, "0": 0.68, "-1": 0.85, "-2": 2.06, "-3": 2.71}, "formation_energy_with_fermi_level_in_mid_gap_eV": 0.38, "growth_for_these_energies": {"favours_the_defect": "most", "chemical_potentials_from_elements_at_0_K_eV": {"Ni": -0.75, "As": -0.13}, "in_equilibrium_with": ["the phases into which the crystal would decompose, in its place", "solid Sb₂Se₃ from the Materials Project", "solid NiSe₂ from the Materials Project", "solid NiAsSe from the Materials Project"]}, "unpaired_electrons": {"+1": 0, "0": 1, "-1": 2, "-3": 0}, "capture_of_a_carrier": {"charge_before": -3, "captures": "hole", "zero_phonon_line_eV": 0.65, "relaxation_energy_eV": 0.33, "mean_phonon_energy_meV": 15, "huang_rhys_factor": 21.5, "classical_barrier_to_nonradiative_capture_eV": 0.07, "emission_peak_if_radiative_eV": 0.31, "emission_width_at_300_K_eV": 0.31}}, "structure": {"cell": {"a": 11.642, "b": 3.809, "c": 12.126, "beta": 107.32}, "sites": [["Sb", "2e", 0.1679, 0.25, 0.4781], ["As", "2e", 0.3645, 0.25, 0.947], ["As", "2e", 0.5882, 0.25, 0.6299], ["As", "2e", 0.9143, 0.25, 0.1488], ["Se", "2e", 0.14, 0.25, 0.9928], ["Se", "2e", 0.2532, 0.25, 0.2959], ["Se", "2e", 0.5602, 0.25, 0.8944], ["Se", "2e", 0.6041, 0.25, 0.437], ["Se", "2e", 0.7385, 0.25, 0.2149], ["Se", "2e", 0.984, 0.25, 0.6312]], "relaxed_in": "r²SCAN+rVV10", "starting_structure": "a calculated one from the Alexandria database"}, "ground_state": {"method": "r²SCAN+rVV10", "program": "our DFT code", "energy_above_hull_meV_per_atom": 27, "magnetic_order": "none"}, "notes_on_the_results": {"notes": ["Aligned by the mean electrostatic potential, HSE06's valence-band top lies 0.15 eV below r²SCAN+rVV10's, and its conduction-band bottom 0.18 eV above r²SCAN+rVV10's, whose gap is 0.62 eV with the supercell's settings. These values leave out spin–orbit coupling, which narrows the ground state's gap by 0.02 eV. Unless it is said below, a deep level stays put while those edges move, so its depth changes by that edge's shift.", "The level (−1/−3) takes more than one electron at once (negative U), and there the charge −2 lies 0.28 eV higher.", "At a charge of −1, with two unpaired electrons and 75% of the atoms' spin on one Ni, it has 6 Se at 2.53 to 2.95 Å, where As had 5 Se at 2.40 to 2.87 Å. At a charge of 0, with one unpaired electron and 74% of the atoms' spin on one Ni, it has 5 Se at 2.41 to 2.51 Å, where As had 5 Se at 2.40 to 2.87 Å. At a charge of +1, it has 6 Se at 2.38 to 2.75 Å, where As had 5 Se at 2.40 to 2.87 Å. At a charge of −3, it has 3 Se at 2.26 to 2.38 Å and 2 Sb at 2.60 Å, where As had 5 Se at 2.40 to 2.87 Å (of which 2 Se are now 3.83 to 3.85 Å away), and lies 1.3 Å off the site.", "These energies put the crystal 27 meV per atom above its competing phases of other formulas, which is within the functional's error, so it is taken as level with them, which narrows the chemical potentials' range or fixes them.", "At a charge of −3 the defect can capture a hole from the valence-band top, which frees 0.65 eV. The atoms then move, by 4.4 amu^½ Å in mass-weighted distance, and give 0.33 eV to phonons, so the emission peaks at 0.31 eV. Of that relaxation, 0.06 eV is the correction for the cell's size, mostly for the ions' polarisation beyond it. The motion and its forces are only those within the cell. By the forces that set off that motion, the phonons' mean energy is 15 meV, and so the Huang–Rhys factor is 21. That makes the band 0.17 eV wide at half its height in the cold, and 0.31 eV at 300 K. The two states' parabolas cross 0.07 eV up, which is the classical barrier to capture without light. Any error in HSE06's gap passes into these energies. This capture is at the level (−2/−3), 0.65 eV above the valence-band top and 0.30 eV below the conduction-band bottom. That isn't among the levels above, since the state at a charge of −2 misses being stable by 0.28 eV where it comes nearest. In that state, with one unpaired electron and 76% of the atoms' spin on one Ni, it has 3 Se at 2.27 to 2.38 Å, where As had 5 Se at 2.40 to 2.87 Å (of which 2 Se are now 3.52 to 3.58 Å away), and lies 1.1 Å off the site. Stiff modes rule the phonons' mean energy, so the Huang–Rhys factor is a lower bound. This isn't the light of a transition within Ni's own d or f shells, which wasn't calculated. In our tests in GaN, this method's emission peaks were 0.15 to 0.9 eV too low.", "Where Ni has a partly filled d or f shell, its levels are less sure, since r²SCAN misplaces such a shell. That near the conduction-band bottom, and at so high a charge, (−1/−3) may not lie in the gap at all, given the error of the correction for the cell's size.", "With the Fermi level less than 0.09 eV below the conduction-band bottom its energy is below zero, so it would form until it had pushed the Fermi level back.", "The level (+1/0) lies inside r²SCAN's own valence band, and would leave the gap if it moved with that edge to HSE06's. The level (−1/−3) lies inside r²SCAN's own conduction band, and would leave the gap if it moved with that edge to HSE06's. The level (+1/0) lies so near the valence-band top that the charge +1 may not be stable. The charge 0 is stable by only 0.08 eV, which is within this method's error, so it may not be stable at all. Only the nearest neighbours are listed, so longer bonds may be left out."]}, "run_times": {"this_property": ["Our DFT code, r²SCAN single point (20 atoms, 18 k-points): 13 s on 4 vCPUs (AMD EPYC).", "Our DFT code, r²SCAN single point (20 atoms, 72 k-points): 13 s on 16 vCPUs (AMD EPYC).", "Our DFT code, r²SCAN single point with band energies, 3 runs (20 atoms, 48 k-points): from 11 s (bands at 24 k-points) to 31 s (bands at 92 k-points) on 16 vCPUs (AMD EPYC), summing to 55 s.", "Our DFT code, r²SCAN single point with band energies (20 atoms, 42 k-points, bands at 4 k-points): 30 s on 4 vCPUs (AMD EPYC).", "Our DFT code, HSE06 single point with band energies (20 atoms, 36 k-points, bands at 5 k-points): 81 min on 32 vCPUs (AMD EPYC).", "Our DFT code, r²SCAN DFPT Γ-point phonons, permittivity and Born charges with their ground state (20 atoms, 72 k-points, further k-points of its own for the field's response): 9.3 min on 16 vCPUs (AMD EPYC).", "Our DFT code, r²SCAN DFPT Γ-point phonons with their ground state (20 atoms, 320 k-points): 11 min on 16 vCPUs (AMD EPYC).", "pydefect, finite-size charge corrections, 36 runs: 2 to 11 s each on 4 vCPUs, summing to 2.0 min.", "Its runs, timed or not, include those on the perfect crystal, and any on an element, but not those behind its hull of competing phases."]}}